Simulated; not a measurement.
{"formula": "La2Si2O7", "space_group": "C2/m", "property": "point defect", "of": {"defect": "Si vacancy"}, "method": {"name": "r²SCAN supercell at one k-point, searched from several starting structures in PBEsol, corrected for its size, and set against HSE06's band edges", "program": "VASP 6.6.1, with our DFT code for the band edges and the permittivity, and pydefect 0.10.1 for the correction"}, "notes": ["Charges from +4 to −4 were calculated, in a supercell of 66 atoms whose images lie 9.5 Å apart. There, at one mean-value k-point, away from Γ, VASP relaxed 69 defect structures with PBEsol, and then, with r²SCAN, the best at each charge that the defect held. A relaxation stops, often at its first step in the second functional, once it is predicted to gain under 4 meV more in the first or 8 meV in the second, and that gain is counted. One that runs out of steps may have up to 50 meV left. The size correction (after Kumagai and Oba) uses a static permittivity of 9.8 to 11.5 by axis.", "Only the nearest neighbours are listed, so longer bonds may be left out.", "The remaining notes are on the crystal's structure and ground state.", "The gap in r²SCAN is typically 20 to 30% too narrow, by our tests."], "caution": "Some of these results are doubtful; see the notes after them.", "values": {"stable_charges": null, "transition_levels": null, "formation_energy_with_fermi_level_at_valence_band_top_eV": null, "formation_energy_with_fermi_level_in_mid_gap_eV": null}, "structure": {"cell": {"a": 7.269, "b": 9.497, "c": 4.771, "beta": 100.81}, "sites": [["La", "4g", 0, 0.3029, 0], ["Si", "4i", 0.2116, 0, 0.4194], ["O", "2c", 0, 0, 0.5], ["O", "4i", 0.3647, 0, 0.7146], ["O", "8j", 0.2344, 0.1415, 0.2347]], "relaxed_in": "r²SCAN", "starting_structure": "a calculated one from the Alexandria database"}, "ground_state": {"method": "r²SCAN", "program": "our DFT code", "energy_above_hull_meV_per_atom": 62, "magnetic_order": "none"}, "notes_on_the_results": {"notes": ["The band edges are HSE06's, by our DFT code, 6.2 eV apart. Aligned by the mean electrostatic potential, HSE06's valence-band top lies 0.76 eV below r²SCAN's, and its conduction-band bottom 0.37 eV above r²SCAN's, whose gap is 5.09 eV with the supercell's settings. Unless it is said below, a deep level stays put while those edges move, so its depth changes by that edge's shift.", "The defect's levels aren't settled, since at a charge of −2 and −4 a run didn't finish or didn't settle.", "The study goes on without counting those runs of the defect, so none of the numbers below is settled. As the Fermi level rises through the gap, the defect's charge goes from +3 to +1, then 0, then −2, then −4. (+3/+1) lies 1.45 eV above the valence-band top and 4.77 eV below the conduction-band bottom. It takes more than one electron at once (negative U), and there the charge +2 lies 0.35 eV higher. (+1/0) lies 1.87 eV above the valence-band top and 4.35 eV below the conduction-band bottom. (0/−2) lies 2.23 eV above the valence-band top and 3.99 eV below the conduction-band bottom. It takes more than one electron at once, but there the charge −1 lies 0.01 eV higher, so near that a negative U isn't shown. (−2/−4) lies 3.61 eV above the valence-band top and 2.61 eV below the conduction-band bottom. It takes more than one electron at once (negative U), and there the charge −3 lies 0.55 eV higher.", "At a charge of −4, one O atom nearby moves 1.1 Å, and then has 1 Si at 1.62 Å, while 2 other O atoms move 0.5 to 0.9 Å away from the site. At a charge of −2, one La atom nearby moves 1.7 Å towards the site, and then has 5 O at 2.18 to 2.56 Å, and two O have formed a bond of 1.45 Å. At a charge of 0, one O atom nearby moves 2.7 Å, into the empty site, and then has 2 O at 1.43 to 1.47 Å. At a charge of +1, with one unpaired electron and 93% of the atoms' spin on three O, one O atom nearby moves 1.1 Å, and then has 1 O at 1.36 Å, while 3 other O atoms move 0.6 to 1.1 Å, and 3 atoms have between them formed 2 O–O bonds of 1.35 Å. At a charge of +3, with one unpaired electron and 84% of the atoms' spin on two O, one O atom nearby moves 2.2 Å, into the empty site, and then has 1 O at 1.24 Å, while one other O atom moves 1.9 Å, and 4 atoms have between them formed 2 O–O bonds of 1.24 to 1.33 Å.", "Formation energy, not settled: 4.15 eV with the Fermi level in mid-gap (1.14 eV at the valence-band top and −7.29 eV at the conduction-band bottom), under the conditions of growth that favour the defect most, with a chemical potential, counted from the element at 0 K, of −6.86 eV for Si, in equilibrium with O₂ gas at 1000 K and 1 bar and solid SiO₂ from the Materials Project. Under the conditions that favour it least, it costs 6.86 eV more. Where the energy is below zero, the defect would form until it had moved the Fermi level. These energies put the crystal 16 meV per atom above its competing phases of other formulas, which is within the functional's error, so it is taken as level with them, which narrows the chemical potentials' range or fixes them.", "At a charge of 0 the defect can capture an electron from the conduction-band bottom, which frees 3.98 eV. Its luminescence isn't settled, since its levels aren't, so these numbers are only for information. The atoms then rearrange, by 25.2 amu^½ Å in mass-weighted distance, and give 3.75 eV to phonons, so the emission peaks at 0.23 eV. Of that relaxation, 0.40 eV is the correction for the cell's size, mostly for the ions' polarisation beyond it. The motion and its forces are only those within the cell. An atom moves by 1.5 Å or more, so that distance is too long if a like site lies nearer. By the forces that set off that motion, the phonons' mean energy is 35 meV, and so the Huang–Rhys factor is 106. That makes the band 0.86 eV wide at half its height in the cold, and 1.11 eV at 300 K. The two states' parabolas cross 0.00 eV up, which is the classical barrier to capture without light. Any error in HSE06's gap passes into these energies. This capture is at the level (0/−1), 2.24 eV above the valence-band top and 3.98 eV below the conduction-band bottom. That isn't among the levels above, since the state at a charge of −1 misses being stable by 0.01 eV where it comes nearest. In that state, with one unpaired electron and 91% of the atoms' spin on two O, one O atom nearby moves 1.7 Å, and then has 1 O at 1.34 Å, while one other O atom moves 1.2 Å.", "At a charge of −2 and −4 at least one starting structure didn't settle, or rearranged the whole cell, and is left out. At a charge of −2 or above, the vacancy's holes can bond the anions around it in many ways. So further starting structures brought those anions together, or moved one towards the empty site. The most promising new structures, if any, were also relaxed in r²SCAN, and count where it finds them clearly lower. A still lower one isn't ruled out. Much of the conduction-band bottom lies on La, whose 4f levels r²SCAN misplaces, so the defect's levels are less sure than usual.", "The remaining notes are on the crystal's structure and ground state.", "The crystal lies 62 meV per atom above another structure of this formula, in space group P4_1."], "on_the_method": {"known_error": "This sort of defect wasn't checked systematically, but donors' levels deeper than 0.1 eV were 0.4 eV from measured ones on average, and anion vacancies' 0.6 eV; formation energies were 0.5 eV off for Schottky and Frenkel pairs, nearly all in halides, and a like calculation of neutral oxygen vacancies was 0.8 eV off."}}, "run_times": {"this_property": ["Our DFT code, r²SCAN single point (11 atoms, 75 k-points): 8 s on 4 vCPUs (AMD EPYC).", "Our DFT code, HSE06 single point with band energies (11 atoms, 36 k-points, bands at 3 k-points): 42 s on 16 vCPUs (AMD EPYC).", "Our DFT code, r²SCAN single point with band energies (11 atoms, 135 k-points, bands at 4 k-points): 10 s on 4 vCPUs (AMD EPYC).", "Our DFT code, r²SCAN DFPT Γ-point phonons, permittivity and Born charges with their ground state (11 atoms, 75 k-points, further k-points of its own for the field's response): 17 s on 16 vCPUs (AMD EPYC).", "pydefect, finite-size charge corrections, 65 runs: 2 to 10 s each on 4 vCPUs, summing to 2.6 min.", "Its runs, timed or not, include those on the perfect crystal, and any on an element, but not those behind its hull of competing phases."]}}